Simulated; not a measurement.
{"formula": "ZnSnP2", "space_group": "I-42d", "property": "the elastic constants, and the bulk, shear and Young's moduli", "method": {"name": "small strains, starting from the crystal as relaxed in rev-vdW-DF2", "program": "VASP 6.6.1", "run_in": "rev-vdW-DF2", "as_run": ["VASP strained the relaxed crystal, in rev-vdW-DF2."], "in_general": "The cell is strained slightly along each independent direction, its atoms are relaxed, and the elastic constants are read from the stresses, in the ground state's own method and magnetic order. The moduli are Hill's means for a dense polycrystal at 0 K. They say how a perfect crystal gives at first, and nothing of when it yields or breaks. Our DFT code, VASP or ABINIT gives the forces and stresses, and our own scripts fit the constants to them. Outside our DFT code they also relax the atoms, and they correct VASP's stress for its cutoff."}, "notes": ["VASP strained the relaxed crystal, in rev-vdW-DF2."], "values": {"bulk_modulus_in_GPa": 67, "shear_modulus_in_GPa": 39, "Young's_modulus_in_GPa": 98}, "structure": {"cell": {"a": 5.671, "c": 11.379}, "sites": [["Zn", "4a", 0, 0, 0], ["Sn", "4b", 0, 0, 0.5], ["P", "8d", 0.2266, 0.25, 0.125]], "relaxed_in": "rev-vdW-DF2", "starting_structure": "a calculated one from the Materials Project"}, "notes_on_the_results": {"notes": ["Elastic constants in GPa (atoms relaxed under strains of about 1%, x along a and y in the plane of a and b): C₁₁ = 101, C₁₂ = 50.6, C₁₃ = 50.0, C₃₃ = 103, C₄₄ = 51.1, C₆₆ = 51.0.", "A polycrystal, by Hill's mean: bulk modulus 67.4 GPa, shear modulus 38.9 GPa, Young's modulus 97.8 GPa, Poisson's ratio 0.26."]}, "run_times": {"this_calculation": ["The learned potential PET-OMat, finite-difference Hessian to precondition DFT's relaxation, 4 runs (8 atoms): 9 to 12 s each on 4 vCPUs (AMD EPYC), summing to 44 s.", "VASP, rev-vdW-DF2 relaxation in a fixed cell for the elastic constants, 4 runs (8 atoms, 288 k-points): from 2.0 min (2 steps) to 3.9 min (3 steps) on 16 vCPUs, summing to 12 min.", "Together these used 3.1 vCPU-hours."]}}